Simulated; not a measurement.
{"formula": "Cu2MgSiSe3S", "space_group": "Cm", "property": "point defect", "of": {"defect": "F on Se's site", "site": ["Se", "4b", 0.1235, 0.2298, 0.7423]}, "method": {"name": "HSE06 supercell at one k-point, with the atoms held where r²SCAN left them after a search in PBEsol, and corrected for its size", "program": "VASP 6.6.1, with our DFT code for the band gap and the permittivities, and pydefect 0.10.1 for the correction", "known_error": "Twenty donors' levels were 0.13 eV from measured ones on average, but the eight deeper than 0.1 eV were 0.3 off and the worst 1.2."}, "notes": ["Charges from +1 to −1 were calculated, in a supercell of 48 atoms whose images lie 10.3 Å apart. There, at one mean-value k-point, away from Γ, VASP relaxed twelve defect structures with PBEsol, and then, with r²SCAN, the best at each charge that the defect held. A relaxation stops, often at its first step in the second functional, once it is predicted to gain under 4 meV more in the first or 8 meV in the second, and that gain is counted. One that runs out of steps may have up to 50 meV left. The size correction (after Kumagai and Oba) uses a static permittivity of 8.8 to 9.1 by axis. Of two sites it is on the one that is lowest at a charge of +1, by 0.06 eV in PBEsol. Its other charges were started only there, and on another site its levels may differ.", "Only the nearest neighbours are listed, so longer bonds may be left out.", "The remaining notes are on the crystal's structure and ground state.", "r²SCAN puts Cu's and Ag's filled d levels too high, so such a compound's gap is typically 0.6 to 1.1 eV too narrow, and can close."], "structure": {"cell": {"a": 7.922, "b": 7.937, "c": 6.629, "beta": 126.18}, "sites": [["Cu", "4b", 0, 0.2359, 0], ["Mg", "2a", 0.4812, 0, 0.4739], ["Si", "2a", 0.9988, 0, 0.4828], ["Se", "2a", 0.6395, 0, 0.2252], ["Se", "4b", 0.1235, 0.2298, 0.7423], ["S", "2a", 0.0955, 0, 0.2384]], "relaxed_in": "r²SCAN", "starting_structure": "a calculated one from the Open Quantum Materials Database"}, "values": {"host_band_gap_eV": 2.22, "stable_charges": [1, -1], "transition_levels": [{"charges": "+1/-1", "above_valence_band_eV": 1.51, "below_conduction_band_eV": 0.71}]}, "ground_state": {"method": "r²SCAN", "program": "our DFT code", "energy_above_hull_meV_per_atom": 20, "magnetic_order": "none"}, "notes_on_the_results": {"notes": ["VASP then ran HSE06 on four of the defect's structures and on the perfect cell, with the atoms held. Those are the states that were stable in r²SCAN or might become so, and the hybrid hasn't tested any other charge. The valence-band top is the perfect cell's highest level, moved by r²SCAN's step from its k-point to the true top, and the gap of 2.2 eV is HSE06's by our DFT code.", "As the Fermi level rises through the gap, the defect's charge goes from +1 to −1. (+1/−1) lies 1.51 eV above the valence-band top and 0.71 eV below the conduction-band bottom. It takes more than one electron at once (negative U), and there the charge 0 lies 0.43 eV higher.", "Counting from the valence-band top, the study from r²SCAN's energies, in the same gap, has (+1/−1) at 1.42 eV.", "At a charge of +1, it has 1 Si at 1.72 Å and 1 Mg at 2.11 Å, where Se had 1 Si at 2.29 Å, 2 Cu at 2.42 Å and 1 Mg at 2.58 Å (of which 2 Cu are now 3.61 to 3.65 Å away), and lies 0.9 Å off the site. At a charge of −1, it has 1 Mg at 1.86 Å and 2 Cu at 2.26 to 2.37 Å, where Se had 1 Si at 2.29 Å, 2 Cu at 2.42 Å and 1 Mg at 2.58 Å (of which 1 Si is now 3.12 Å away), and lies 1.0 Å off the site, and one Mg atom has moved 0.8 Å towards the defect's site."]}, "run_times": {"this_property": ["Our DFT code, r²SCAN single point (8 atoms, 60 k-points): 13 s on 4 vCPUs (AMD EPYC).", "Our DFT code, HSE06 single point with band energies (8 atoms, 100 k-points, bands at 3 k-points): 94 s on 16 vCPUs (AMD EPYC).", "Our DFT code, r²SCAN single point with band energies (8 atoms, 5×5×5 k-mesh, bands at 4 k-points): 16 s on 4 vCPUs (AMD EPYC).", "Our DFT code, r²SCAN DFPT Γ-point phonons, permittivity and Born charges with their ground state (8 atoms, 128 k-points, further k-points of its own for the field's response): 67 s on 16 vCPUs (AMD EPYC).", "pydefect, finite-size charge corrections, 16 runs: 2 to 3 s each on 4 vCPUs (AMD EPYC), summing to 38 s.", "Its runs, timed or not, include those on the perfect crystal, and the semilocal search for the defect's structures."]}}